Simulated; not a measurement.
{"formula": "LiCoGe", "space_group": "P4/nmm", "property": "plasma frequency and Fermi velocity", "method": {"name": "r²SCAN", "program": "The DFT code and BoltzTraP2 26.3.1", "known_error": "In our tests on 28 metals, its plasma frequencies missed the measured ones by 13% in the median and were mostly too high, most of all in the magnets Fe and FeSn, at 1.7 and 2.6 times the measured."}, "notes": ["BoltzTraP2 interpolated the bands from 220 irreducible k-points. The sums over the Fermi surface are at 300 K, without spin–orbit coupling. The plasma frequency is Drude's, unscreened. All electrons are taken to have one mean free path λ, which isn't calculated. Correlations that make electrons heavier are left out."], "structure": {"origin_choice": 2, "cell": {"a": 3.783, "c": 6.124}, "sites": [["Li", "2c", 0.25, 0.25, 0.3303], ["Co", "2a", 0.75, 0.25, 0], ["Ge", "2c", 0.25, 0.25, 0.7854]], "relaxed_in": "r²SCAN", "starting_structure": "a calculated one from the Alexandria database"}, "values": {"plasma_frequency_eV": 3.24, "rms_fermi_velocity_1e5_m_per_s": 4.61, "resistivity_times_mean_free_path_1e-16_ohm_m2": 22.8, "lowest_plasma_frequency_eV": 2.05, "highest_plasma_frequency_eV": 3.7, "resistivity_times_mean_free_path_along_best_axis_1e-16_ohm_m2": 18.2, "resistivity_times_mean_free_path_along_worst_axis_1e-16_ohm_m2": 45.6}, "ground_state": {"method": "r²SCAN", "program": "dft", "energy_above_hull_meV_per_atom": 0, "magnetic_order": "none"}, "notes_on_the_results": {"notes": ["The plasma frequency is 3.70 eV in the ab plane and 2.05 along c, with a root mean square of 3.24. On their own k-mesh, these sums have 0.28 states per eV and atom at the Fermi level.", "The resistivity times λ is 18.2 × 10⁻¹⁶ Ω m² in the ab plane and 45.6 along c, with a harmonic mean of 22.8."]}, "run_times": {"this_property": ["r²SCAN single point with band energies, 3 runs (6 atoms, 512 k-points): from 12 s (bands at 90 k-points) to 18 s (bands at 320 k-points) on 4 vCPUs (Intel Xeon), summing to 48 s.", "BoltzTraP2, band interpolation and Boltzmann transport, 2 runs (6 atoms, 6 bands): 6 s (90 irreducible k-points) and 6 s (220 irreducible k-points) on 4 vCPUs (AMD EPYC).", "Together these used 4.0 vCPU-minutes."]}}